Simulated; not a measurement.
{"formula": "Sr2CuO2F2", "space_group": "I4/mmm", "property": "lattice thermal conductivity", "of": {"temperature_K": 600}, "method": {"name": "the phonons' Boltzmann equation with three-phonon, four-phonon and isotope scattering but none by spins, and wave-like tunnelling between branches, on forces from r²SCAN", "program": "The DFT code, phono3py 4.13 and FourPhonon 1.3, with our own scripts for the force constants", "known_error": "In our test of r²SCAN near 300 K on 7 crystals with such strongly damped phonons, it was typically a factor of 1.4 from the measured value, and mostly too low. None of those was a metal or a magnet, or held hydrogen."}, "notes": ["The crystal is taken as perfectly ordered, and any mixing of its elements on one kind of site, as in a solid solution, would usually lower the conductivity, and greatly if their masses differ widely.", "The conductivity is a mean over directions, for the perfect lattice as it is at 0 K, whether or not that survives to this temperature.", "The force constants were fitted to the forces in 50 randomly displaced supercells, without the long-range forces of Born charges, for which the crystal's gap in r²SCAN is too narrow.", "The strongest bonds set the cubic forces' share, which says little of a loosely held atom.", "The carriers' medians are weighted by the heat that each mode carries, and that of the free path needn't be the product of the other two. These medians follow whichever modes still carry the heat, so more scattering can raise them.", "Branches are counted from the lowest at each wavevector.", "The phonons' mesh has 1,690 wavevectors, and a listed mode's share of the heat is that of all its equivalent wavevectors together. The modes nearest Γ also stand for the longer waves that the mesh misses, so their shares, and those of the lowest frequencies, depend on the mesh.", "Tunnelling between branches is in the conductivity, and is left out of the shares of the heat and of the medians.", "The heat capacity and the diffusivity too are the vibrations' alone.", "Wavevectors q are in the reciprocal axes of the conventional cell.", "The remaining notes are on the crystal's structure and ground state.", "r²SCAN can choose the wrong magnetic order, or give one to a crystal that really has none."], "caution": "Some of these results are doubtful; see the notes after them.", "structure": {"cell": {"a": 3.957, "c": 12.812}, "sites": [["Sr", "4e", 0, 0, 0.3658], ["Cu", "2a", 0, 0, 0], ["O", "4c", 0, 0.5, 0], ["F", "4d", 0, 0.5, 0.25]], "relaxed_in": "r²SCAN", "starting_structure": "a calculated one from the Materials Project"}, "values": {"conductivity_W_per_m_K": 3.5, "conductivity_by_axis_W_per_m_K": {"a": 4.0, "b": 4.0, "c": 2.4}, "isotopically_pure_conductivity_W_per_m_K": 3.5, "conductivity_in_100_nm_grains_W_per_m_K": 2.8, "conductivity_by_axis_within_one_100_nm_grain_W_per_m_K": {"a": 3.3, "b": 3.3, "c": 1.9}, "frequency_below_which_heat_is_carried_in_100_nm_grains_cm-1": {"50%": 98, "90%": 279}, "percent_of_heat_by_the_lowest_three_branches_in_100_nm_grains": 58, "lattice_thermal_diffusivity_mm2_per_s": 1.3, "isochoric_heat_capacity_MJ_per_m3_K": 2.8, "heat_carriers": {"median_free_path_nm": 8.2, "median_speed_km_per_s": 2.9, "median_lifetime_ps": 2.9, "percent_of_heat_capacity_that_carries_half_the_heat": 1.5}, "frequency_below_which_heat_is_carried_cm-1": {"50%": 80, "90%": 263}, "percent_of_heat_by_frequency_cm-1": {"0 to 50": 32, "50 to 100": 29, "100 to 150": 14, "150 to 200": 7, "200 to 250": 6, "250 to 300": 7, "300 to 350": 2, "over 350": 4}, "percent_of_heat_by_branch": {"1": 16, "2": 31, "3": 20, "4": 4, "5": 5, "6": 1, "7 to 21": 23}, "modes_that_carry_the_most_heat": [{"branch": 2, "at": "q = (1/13, 0, 0)", "equivalent_wavevectors": 4, "frequency_cm-1": 25, "speed_km_per_s": 3.7, "lifetime_ps": 110, "percent_of_heat": 9.2}, {"branch": 2, "at": "q = (1/13, 0, 1/5)", "equivalent_wavevectors": 8, "frequency_cm-1": 29, "speed_km_per_s": 3.5, "lifetime_ps": 26, "percent_of_heat": 3.2}, {"branch": 3, "at": "q = (0, 0, 1/5)", "equivalent_wavevectors": 2, "frequency_cm-1": 28, "speed_km_per_s": 5.4, "lifetime_ps": 38, "percent_of_heat": 2.5}, {"branch": 1, "at": "q = (1/13, 0, 1/5)", "equivalent_wavevectors": 8, "frequency_cm-1": 28, "speed_km_per_s": 3.3, "lifetime_ps": 18, "percent_of_heat": 1.9}, {"branch": 3, "at": "q = (1/13, 1/13, 1/5)", "equivalent_wavevectors": 8, "frequency_cm-1": 62, "speed_km_per_s": 5.8, "lifetime_ps": 6.2, "percent_of_heat": 1.9}, {"branch": 3, "at": "q = (1/13, 0, 1/5)", "equivalent_wavevectors": 8, "frequency_cm-1": 45, "speed_km_per_s": 5.4, "lifetime_ps": 6.0, "percent_of_heat": 1.8}, {"branch": 3, "at": "q = (1/13, 1/13, 0)", "equivalent_wavevectors": 4, "frequency_cm-1": 58, "speed_km_per_s": 6.0, "lifetime_ps": 9.0, "percent_of_heat": 1.7}, {"branch": 3, "at": "q = (1/13, 0, 0)", "equivalent_wavevectors": 4, "frequency_cm-1": 38, "speed_km_per_s": 5.7, "lifetime_ps": 8.2, "percent_of_heat": 1.7}], "heat_capacity_weighted_anharmonic_linewidth_percent_of_frequency": 5.6, "cubic_forces_at_classical_thermal_displacements_percent_of_harmonic": 28, "four_phonon_percent_of_heat_carrying_phonons_scattering": 13, "tunnelling_percent_of_conductivity": 11}, "ground_state": {"method": "r²SCAN", "program": "dft", "energy_above_hull_meV_per_atom": 22, "magnetic_order": "antiferromagnetic"}, "notes_on_the_results": {"notes": ["The forces are those of the antiferromagnetic state that was calculated, at 0 K. Its spins then have less symmetry than the crystal, so the fit averages the force constants over their domains, and misses the harmonic forces by 1.4%. Heat that the spins carry is left out, and so is their scattering of phonons. That scattering would lower the lattice's part, above all where the spins are disordered. In our test at 300 K, MnF₂, MnO and MnTe, and NiO and Fe₂O₃ with a U, came out at 0.7 to 1.4 times their measured conductivities, but Cr₂O₃ at 3.4 times.", "The conductivity would be 16% higher without four-phonon scattering, and unchanged in the relaxation-time approximation.", "Our own correction for the longest sound waves, which phono3py's mesh samples poorly, gives 10% of the conductivity.", "The grains' walls are taken to scatter every phonon. The conductivity in grains includes 0.38 W/(m K) of tunnelling, which was calculated again with the walls' scattering added to the modes' widths. The values by axis within one grain include tunnelling.", "Tunnelling isn't calculated again for the mean values without four-phonon scattering and with one isotope of each element, but is held at 0.38 W/(m K).", "By the fitted force constants, the lowest optical mode at Γ is 126 cm⁻¹, moving the atoms mostly perpendicular to c, with 97% of its kinetic energy on Sr; and the lowest mode of the waves that double the cell, at the zone-boundary point q = (0, 0, 1), is 66 cm⁻¹, moving the atoms mostly perpendicular to c, with 45% of its kinetic energy on Sr, 37% on Cu and 17% on O. A mode can be low because its atoms are heavy, so these shares needn't show which atom is held most loosely.", "At 600 K its phonons are strongly damped. Heat then also shifts their frequencies, which is left out, and can change the value by a third or more.", "A separate calculation of its harmonic spectrum, by frozen waves, found no imaginary mode at its own wavevectors.", "The remaining notes are on the crystal's structure and ground state.", "Without a U, the gap in r²SCAN of a compound with moments on an open d shell can be several times too narrow."]}, "run_times": {"this_property": ["Drawing of randomly displaced supercells: 1 s on 4 vCPUs (AMD EPYC).", "r²SCAN single point, 54 runs (spin-polarised): from 32 s (56 atoms, 24 k-points) to 2.3 min (70 atoms, 45 k-points) on 16 vCPUs (AMD EPYC), summing to 56 min.", "phono3py and FourPhonon, phonon Boltzmann transport with three-phonon scattering and randomly sampled four-phonon processes, after a fit of force constants to given forces (7 atoms, 1,690 three-phonon q-points): 5.1 min on 16 vCPUs (AMD EPYC).", "Together these used 16 vCPU-hours."]}}